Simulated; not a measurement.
{"material": "amorphous Si₉₁C₉ at 2.411 g/cm³", "nominal_atomic_percent": {"C": 9.0, "Si": 91.0}, "how_its_cells_were_made": "Learned potentials (NEPs) cooled 6 melts of about 100 atoms (starting temperature 2900 to 3300 K) at 6.2 to 430 K/ps, at the stated density. Of several coolings of each, the amorphous one of lowest energy was annealed by the learned potential PET-MAD. The amorphous ones were 2 from NEP89 and 4 from the NEP fitted to PBEsol. VASP, in r²SCAN+rVV10 without spin, then relaxed each glass's atoms at 0 K. Springs hindered gas molecules from forming while it was hot. The density is an input. So fast a quench leaves far more dangling bonds than a real film has, and the composition may really crystallise or unmix.", "cell": "Number 4 of 6. One cell's values scatter about the glass's.", "atoms_in_the_cell": {"C": 9, "Si": 91}, "structure": {"method": "A learned potential's quench, last relaxed in r²SCAN+rVV10 by our DFT code.", "cubic_cell_side_angstrom": 12.242, "positions_angstrom": {"C": [[1.35, 8.89, 4.54], [5.17, 6.84, 5.12], [4.24, 9.94, 5.24], [3.52, 7.95, 2.81], [6.33, 8.73, 2.92], [2.62, 10.94, 2.74], [1.22, 4.32, 2.06], [1.45, 11.83, 5.39], [10.18, 6.49, 5.22]], "Si": [[7.6, 10.74, 9.14], [6.9, 7.21, 5.77], [3.7, 0.1, 2.34], [7.57, 5.51, 8.7], [2.7, 2.75, 9.78], [6.92, 7.69, 11.65], [6.3, 2.18, 2.52], [9.83, 10.58, 0.86], [2.6, 7.84, 7.53], [11.62, 7.27, 12.0], [6.36, 2.79, 6.29], [10.95, 7.32, 6.75], [2.49, 10.44, 4.56], [7.08, 2.43, 9.38], [0.57, 5.75, 3.14], [5.95, 9.15, 8.52], [6.93, 11.24, 0.09], [6.22, 0.31, 9.33], [5.11, 0.05, 11.37], [5.49, 11.41, 5.33], [4.83, 8.41, 4.09], [2.94, 10.99, 8.7], [11.45, 7.41, 2.14], [2.17, 7.33, 3.95], [0.19, 4.34, 6.83], [8.41, 3.32, 2.33], [1.99, 1.1, 6.39], [7.42, 3.37, 11.46], [7.98, 5.66, 10.95], [11.34, 5.02, 4.81], [5.39, 5.43, 3.82], [0.69, 8.62, 6.32], [1.72, 6.9, 11.63], [2.55, 4.54, 6.55], [5.8, 0.01, 3.18], [5.81, 10.24, 1.89], [11.18, 5.63, 8.38], [2.55, 5.11, 0.86], [11.24, 3.56, 11.39], [3.11, 6.79, 9.63], [3.46, 3.21, 11.98], [11.97, 3.24, 1.35], [9.93, 7.89, 3.95], [11.71, 9.61, 11.85], [8.44, 5.71, 5.06], [0.56, 0.65, 3.97], [5.83, 4.07, 8.19], [3.41, 6.53, 5.78], [0.01, 2.04, 7.34], [8.55, 3.53, 5.88], [0.82, 11.38, 2.23], [4.9, 8.3, 10.43], [6.47, 7.25, 1.67], [8.96, 0.29, 12.21], [10.55, 0.95, 4.41], [7.79, 10.83, 5.14], [1.75, 2.72, 3.08], [10.01, 0.15, 10.09], [10.68, 10.03, 4.78], [5.45, 0.74, 7.13], [10.82, 10.09, 9.68], [9.32, 2.58, 0.28], [0.1, 10.93, 6.41], [7.61, 5.52, 2.85], [9.37, 11.4, 3.4], [9.99, 3.16, 4.07], [0.03, 9.4, 3.23], [0.33, 2.48, 9.67], [9.0, 10.91, 7.18], [3.58, 4.59, 8.67], [10.42, 5.7, 10.74], [3.37, 9.5, 1.76], [0.43, 0.83, 0.6], [3.37, 0.99, 8.25], [0.09, 0.36, 10.53], [1.95, 9.27, 12.12], [8.22, 9.63, 11.25], [2.55, 1.62, 1.12], [3.64, 10.34, 10.86], [0.58, 10.99, 8.79], [4.25, 6.39, 1.98], [9.23, 1.93, 8.54], [10.26, 0.7, 6.77], [9.68, 8.83, 7.96], [2.97, 2.79, 5.05], [7.71, 8.72, 4.2], [4.08, 9.59, 7.14], [9.39, 4.21, 7.95], [5.55, 2.32, 0.22], [5.16, 3.19, 4.36], [7.6, 7.68, 7.9]]}}, "density": {"method": "It's an input.", "g_per_cm3": 2.41}, "pressure": {"method": "The static pressure at that density, in r²SCAN+rVV10 by our DFT code.", "known_error": "It was within 1.5 GPa of VASP's in 19 films. It depends on the quench, and isn't a prediction of a deposited film's stress.", "gpa": -0.8}, "thermal_conductivity": {"method": "Calculated by the harmonic theory of Allen and Feldman, in r²SCAN+rVV10 without spin, by our plane-wave PAW DFT code. That relaxed the cell's atoms again at its volume, to 0.003 eV/Å, and found its force constants by perturbation theory, at 500 eV and the k-point (¼, ¼, ¼). They were interpolated to 4×4×4 wavevectors, with the long-ranged forces of the Born charges. A mode's diffusivity sums its couplings to the others by the heat flux, and we gave that sum's delta function a Gaussian's standard deviation of 1.2 meV, which is four spacings of the lower half of the modes. The modes have Bose–Einstein statistics, and the structure is frozen at every temperature. Anharmonicity, the long free paths of sound waves, any electrons' heat and a film's interfaces are left out.", "known_error": "It failed its check, and can read far too low. For 17 films of silicon nitride, silicon and carbon at room temperature, it gave a median 0.7 of the measured value, and 0.4 to 1.0 for eight in ten. It told them apart no better than one constant does. Hydrogenated silicon came out at a third of the measured value, and a bulk diamond-like carbon at under a tenth. Three carbon films read 0.8 to 1.5 at room temperature, and 0.4 to 0.9 at 100 K.", "cautions": ["Some of these results are doubtful; see the notes after them."], "at_300_k_w_per_m_k": 0.732, "along_x_y_and_z_at_300_k_w_per_m_k": [0.722, 0.766, 0.71], "by_temperature_w_per_m_k": {"100 K": 0.428, "150 K": 0.57, "200 K": 0.652, "250 K": 0.702, "300 K": 0.732, "400 K": 0.767, "500 K": 0.784, "600 K": 0.794}, "notes_on_the_results": {"cautions": ["In this cell, halving or doubling the Gaussian changes the value at 300 K by 11%.", "In this cell, halving or doubling the Gaussian changes the value at 100 K by 18%."]}}, "dielectric_response": {"method": "Perturbation theory in r²SCAN+rVV10 by our DFT code, on a shifted 2×2×2 mesh, with the ions' part from the harmonic modes at Γ. One soft mode can dominate that part in a cell.", "known_error": "These weren't checked against measurements, and defect levels in a quenched cell's gap can inflate them. In 16 cells the electronic constant was a median 7% above that of a method in VASP, and the static one 11%.", "electronic_dielectric_constant": 20.2, "static_dielectric_constant": 21.7, "mean_born_charges_e": {"C": -3.35, "Si": 0.33}}, "run_times": ["r²SCAN+rVV10 relaxation, perturbation theory with a field and Allen–Feldman sums in our DFT code (100 atoms): 872 s on 16 vCPUs (AMD EPYC)."]}